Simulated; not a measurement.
{"formula": "KTlTiO3", "space_group": "C2/c", "property": "band gap", "method": {"name": "HSE06, without phonons or spin–orbit coupling, but for the values that name the coupling", "program": "dft", "known_error": "In our tests on 25 oxides of early transition metals to which it gave 2 to 4 eV, HSE06 missed the measured gap, mostly an edge of absorption, by 0.4 eV on average, and was usually too wide."}, "notes": ["HSE06's band edges were sought on its k-mesh, at points where the ground state's bands lie at or near their edges, and where its own levels pointed to a narrower gap. So a place that symmetry doesn't fix is usually taken from those bands, and is only rough.", "The change that spin–orbit coupling makes to the gap is from HSE06 made self-consistent with it.", "Coordinates of k are in the reciprocal axes of the conventional cell."], "values": {"band_gap_eV": 3.78, "gap_type": "indirect", "valence_top_at": "near k = (0.57, 0, −0.5)", "conduction_bottom_at": "zone-boundary point k = (0, 1, 0)", "least_direct_gap_eV": 3.95, "least_direct_gap_at": "zone-boundary point k = (0.5, 0.5, −0.5)", "band_gap_with_spin_orbit_eV": 3.64, "least_direct_gap_with_spin_orbit_eV": 3.69}, "structure": {"cell": {"a": 6.392, "b": 12.088, "c": 5.458, "beta": 99.57}, "sites": [["K", "4e", 0, 0.0862, 0.25], ["Tl", "4e", 0, 0.7322, 0.25], ["Ti", "4e", 0, 0.4515, 0.25], ["O", "4e", 0, 0.3037, 0.25], ["O", "8f", 0.1875, 0.4689, 0.9883]], "relaxed_in": "r²SCAN", "starting_structure": "a calculated one from the Alexandria database"}, "ground_state": {"method": "r²SCAN", "program": "dft", "energy_above_hull_meV_per_atom": 57, "band_gap_eV": 3.15, "band_gap_with_spin_orbit_eV": 3.01, "magnetic_order": "none"}, "run_times": {"this_property": ["HSE06 single point with band energies, 2 runs (12 atoms): 18 s (24 k-points, bands at 5 k-points) and 18 s (3×3×3 k-mesh, bands at 3 k-points) on 16 vCPUs (Intel Xeon).", "HSE06+SOC single point with band energies (12 atoms, 3×3×3 k-mesh, bands at 3 k-points): 2.3 min on 16 vCPUs (Intel Xeon).", "Together these used 46 vCPU-minutes."]}}